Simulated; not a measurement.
{"formula": "InGa3N4", "space_group": "Cm", "property": "doping limits", "method": {"name": "r²SCAN supercells of the charged native defects, at one k-point, corrected for their size, and set against HSE06's band edges", "program": "VASP 6.6.1, with our DFT code for the band edges and the permittivity, and pydefect 0.10.1 for the correction", "known_error": "Where two crystals' limits differed by 0.75 eV or more, the one with the lower value had reached the higher measured carrier density in 26 of 26 p-type pairs, mostly against three oxides, and 36 of 47 n-type ones, and in wide gaps the limits can be too hopeful by 0.7 eV or more."}, "notes": ["The limits are from vacancies of In, Ga and N; interstitial In, Ga and N; the antisites N on Ga, N on In, Ga on N, In on N, Ga on In and In on Ga. Of the sites of N, only three were calculated. Net charges are in brackets, with any spin. With its electrons paired, each is taken at its usual charges, or, if it has none, at growing charges of both signs, up to one that is too great for it, and beyond 4 only as far as its ions' full charges lead. Unpaired electrons are tried where one of those states has a level for them. A listed state needn't be the defect's stable one anywhere in the gap, and at a high charge may include carriers that the host traps beside it. The supercell has 72 atoms, and its images lie 9.8 Å apart. There, at one mean-value k-point, away from Γ, VASP relaxed 181 defect structures with PBEsol, and then, with r²SCAN, each defect's best at each charge that it held. A relaxation stops, often at its first step in the second functional, once it is predicted to gain under 4 meV more in the first or 8 meV in the second, and that gain is counted. One that runs out of steps may have up to 50 meV left. The size correction (after Kumagai and Oba) uses a static permittivity of 10.6 to 11.5 by axis.", "A limit is the Fermi level at which the first of these native defects costs nothing, and says nothing of whether a dopant dissolves or is shallow.", "The remaining notes are on the crystal's structure and ground state.", "The gap in r²SCAN is typically 20 to 30% too narrow, by our tests."], "caution": "Some of these results are doubtful; see the notes after them.", "structure": {"cell": {"a": 12.063, "b": 3.266, "c": 5.681, "beta": 117.8}, "sites": [["In", "2a", 0, 0, 0], ["Ga", "2a", 0.2459, 0, 0.5812], ["Ga", "2a", 0.4981, 0, 0.5038], ["Ga", "2a", 0.7542, 0, 0.0913], ["N", "2a", 0.1994, 0, 0.1997], ["N", "2a", 0.4265, 0, 0.7427], ["N", "2a", 0.6864, 0, 0.6925], ["N", "2a", 0.9374, 0, 0.2919]], "relaxed_in": "r²SCAN", "starting_structure": "an ordered model of a disordered alloy, made by putting other elements into a structure from the Materials Project or the Crystallography Open Database and relaxing it with the learned potential PET-OMat"}, "values": {"host_band_gap_eV": 2.18, "p_type_limit_above_valence_band_eV": 0.41, "n_type_limit_below_conduction_band_eV": -1.43, "growth_for_these_limits": "the one that needs the least gas"}, "ground_state": {"method": "r²SCAN", "program": "our DFT code", "energy_above_hull_meV_per_atom": 55, "magnetic_order": "none"}, "notes_on_the_results": {"notes": ["Aligned by the mean electrostatic potential, HSE06's valence-band top lies 0.54 eV below r²SCAN's, and its conduction-band bottom 0.25 eV above r²SCAN's, whose gap is 1.39 eV with the supercell's settings. The chemical potentials are bounded by the crystal's competing phases, calculated in our DFT code with r²SCAN at 0 K, and by N₂ at 1000 K and 1 bar, with free energies from CODATA and the NIST-JANAF tables. Any lower form of its own formula is ignored. These energies put the crystal 55 meV per atom above its competing phases of other formulas, so it is taken as level with them, which narrows the chemical potentials' range or fixes them. No growth is in equilibrium with so unstable a crystal. Its own atoms' chemical potentials are on average 0.06 eV higher than those that are used, and one element's may be many times that, which could shift a limit either way.", "p-type limit: 0.41 eV, counted from the valence-band top into the gap. With the Fermi level there, the N vacancy (+) costs nothing. This is with chemical potentials, counted from the elements at 0 K, of 0.00 eV for In, −1.11 eV for Ga and −0.20 eV for N, in equilibrium with elemental In, solid GaN from the Materials Project and solid InN from the Materials Project. By these energies the crystal can't form from N₂ at 1000 K and 1 bar (−1.03 eV for N), so the growth that needs the least of that gas is taken, whether or not it is the best. For p-type doping it is usually the worst.", "In that growth, with the Fermi level at the valence-band top, the formation energies, in the order in which the donors would pin it, are −0.41 eV for the N vacancy (+), 0.00 eV for the N vacancy (3+), 1.06 eV for In on N (4+), 0.66 eV for the N vacancy (2+, spin 1/2), 1.76 eV for Ga on N (4+), 1.35 eV for interstitial Ga (3+), 1.66 eV for interstitial N (3+), 1.66 eV for interstitial N (2+, spin 1/2), 2.60 eV for interstitial In (3+), 2.84 eV for Ga on N (3+, spin 1/2), 2.91 eV for In on N (3+, spin 1/2), 3.65 eV for N on In (3+, spin 1/2), 3.93 eV for N on Ga (3+, spin 1/2), 3.33 eV for In on N (2+, spin 1), 3.72 eV for interstitial Ga (2+, spin 1/2), 3.79 eV for Ga on N (2+), 3.92 eV for N on In (2+), 1.97 eV for interstitial N (+, spin 1), 3.97 eV for interstitial In (2+, spin 1/2), 4.05 eV for N on Ga (2+), 4.65 eV for N on In (+, spin 1/2), 4.78 eV for In on N (+, spin 3/2), 4.82 eV for N on Ga (+, spin 1/2), 5.43 eV for interstitial Ga (+), 5.65 eV for Ga on N (+, spin 1/2) and 5.67 eV for interstitial In (+). Where a defect costs more at a greater charge, by these energies it never takes that charge with the Fermi level in the gap. Around the N vacancy (+), its 2 nearest Ga (at first 1.92 Å away) move about 0.2 Å outwards, and its 2 nearest In (at first 2.09 Å away) move about 0.2 Å inwards.", "n-type limit: −1.43 eV, counted from the conduction-band bottom into the gap, and so inside the band. Only with the Fermi level there would the Ga vacancy (3−) cost nothing. This is in the same growth.", "In that growth, with the Fermi level at the conduction-band bottom, the formation energies, in the order in which the acceptors would pin it, are 4.28 eV for the Ga vacancy (3−), 4.77 eV for the In vacancy (3−), 4.39 eV for the Ga vacancy (2−, spin 1/2), 6.61 eV for the N vacancy (3−), 4.58 eV for the In vacancy (2−, spin 1/2), 7.17 eV for interstitial N (3−), 4.83 eV for the N vacancy (2−, spin 1/2), 10.50 eV for N on Ga (4−), 8.49 eV for N on Ga (3−, spin 1/2), 6.30 eV for interstitial N (2−, spin 1/2), 6.45 eV for N on Ga (2−), 3.23 eV for the N vacancy (−, spin 1), 6.48 eV for Ga on N (2−), 7.51 eV for In on N (2−), 3.77 eV for interstitial N (−), 8.17 eV for N on In (2−), 6.02 eV for Ga on N (−, spin 1/2), 6.19 eV for N on Ga (−, spin 1/2), 6.80 eV for In on N (−, spin 1/2) and 6.82 eV for N on In (−, spin 1/2). Where a defect costs more at a greater charge, by these energies it never takes that charge with the Fermi level in the gap. Around the Ga vacancy (3−), its 4 nearest N (at first 1.96 to 2.02 Å away) move about 0.25 Å outwards.", "N on Ga (4+), N on In (4+), Ga on N (6+), Ga on N (5+), In on N (6+) and In on N (5+) are left out, since each doesn't hold that charge here, and takes electrons from the valence band or from distant atoms. N on Ga (6−), N on Ga (5−), N on In (4−), N on In (3−), Ga on N (4−), Ga on N (3−), Ga on In (2−), Ga on In (−), In on N (4−), In on N (3−), In on Ga (2−) and In on Ga (−) are left out, since each doesn't hold that charge here, and gives electrons to the conduction band or to distant atoms. Whether a defect holds a charge was tested only in PBEsol or r²SCAN, so a state that is left out might be held with the Fermi level between r²SCAN's band edge and HSE06's. Both limits lie beyond r²SCAN's own band edges, so such a state could pin the Fermi level sooner. A hole or an electron in a wide orbital that is made of a band's own states is taken to move with that band's edge from r²SCAN to HSE06. The formation energies above include that change, which is 0.25 eV for In on N (3+, spin 1/2), 0.51 eV for the N vacancy (3−), 0.25 eV for the N vacancy (−, spin 1), 0.25 eV for the N vacancy (2−, spin 1/2), 0.51 eV for N on Ga (4−) and 0.25 eV for N on Ga (3−, spin 1/2). Far inside a band, a charge state that wasn't calculated can form first. So may one that the defect doesn't hold at the band's edge. Such a limit can therefore be too hopeful, by up to about 1 eV."]}, "run_times": {"this_property": ["Our DFT code, r²SCAN single point (8 atoms, 96 k-points): 4 s on 4 vCPUs (AMD EPYC).", "Our DFT code, HSE06 single point with band energies (8 atoms, 225 k-points, bands at 1 k-point): 77 s on 16 vCPUs (AMD EPYC).", "Our DFT code, r²SCAN single point with band energies (8 atoms, 225 k-points, bands at 4 k-points): 9 s on 4 vCPUs (AMD EPYC).", "Our DFT code, r²SCAN DFPT Γ-point phonons, permittivity and Born charges with their ground state (8 atoms, 240 k-points, 1,080-point k-mesh for the density and further k-points of its own for the field's response): 61 s on 16 vCPUs (AMD EPYC).", "pydefect, finite-size charge corrections, 233 runs: 2 to 4 s each on 4 vCPUs, summing to 8.7 min.", "Its runs, timed or not, include those on the perfect crystal, and any on an element, but not those behind its hull of competing phases."]}}